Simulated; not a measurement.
{"formula": "NiP", "space_group": "Pbca", "property": "plasma frequency and Fermi velocity", "method": {"name": "r²SCAN", "program": "The DFT code and BoltzTraP2 26.3.1", "known_error": "In our tests on 28 metals, its plasma frequencies missed the measured ones by 13% in the median and were mostly too high, most of all in the magnets Fe and FeSn, at 1.7 and 2.6 times the measured."}, "notes": ["BoltzTraP2 interpolated the bands from 450 irreducible k-points. The sums over the Fermi surface are at 300 K, without spin–orbit coupling. The plasma frequency is Drude's, unscreened. All electrons are taken to have one mean free path λ, which isn't calculated. Correlations that make electrons heavier are left out."], "structure": {"cell": {"a": 4.851, "b": 6.873, "c": 5.997}, "sites": [["Ni", "8c", 0.0151, 0.1021, 0.1935], ["P", "8c", 0.1743, 0.1124, 0.5567]], "relaxed_in": "r²SCAN", "starting_structure": "a measured one from the Crystallography Open Database"}, "values": {"plasma_frequency_eV": 2.56, "rms_fermi_velocity_1e5_m_per_s": 3.33, "resistivity_times_mean_free_path_1e-16_ohm_m2": 26.6, "lowest_plasma_frequency_eV": 2.34, "highest_plasma_frequency_eV": 2.84, "resistivity_times_mean_free_path_along_best_axis_1e-16_ohm_m2": 23.3, "resistivity_times_mean_free_path_along_worst_axis_1e-16_ohm_m2": 29.2}, "ground_state": {"method": "r²SCAN", "program": "dft", "energy_above_hull_meV_per_atom": 17, "magnetic_order": "none"}, "notes_on_the_results": {"notes": ["The plasma frequency is 2.84 eV along b, 2.47 along a and 2.34 along c, with a root mean square of 2.56. On their own k-mesh, these sums have 0.28 states per eV and atom at the Fermi level.", "The resistivity times λ is 23.3 × 10⁻¹⁶ Ω m² along b, 28.2 along c and 29.2 along a, with a harmonic mean of 26.6."]}, "run_times": {"this_property": ["r²SCAN single point with band energies, 5 runs (16 atoms, 240 k-points): from 12 s (bands at 180 k-points) to 34 s (bands at 72 k-points) on 16 vCPUs, summing to 1.7 min.", "BoltzTraP2, band interpolation and Boltzmann transport, 3 runs (16 atoms, 8 bands): from 4 s (72 irreducible k-points) to 4 s (450 irreducible k-points) on 4 vCPUs (AMD EPYC), summing to 12 s.", "Together these used 28 vCPU-minutes."]}}